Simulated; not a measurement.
{"step": "CH3C(CH)OH* → CH3C(CH)O* + H*", "face": "NiAl(100)", "about": "Part of a network of reactions for the thermal atomic layer deposition of NiAl on itself. The slab was cut from the crystal at rev-vdW-DF2's lattice (a = 2.881 Å), and is 8.6 Å thick, with its lowest 57% of atoms held and Al outermost. In rev-vdW-DF2 its surface energy is 26% above that of the lowest face that was tried, (110), at chemical potentials midway between those of the film's equilibria with its two neighbouring solids. In rev-vdW-DF2's tests of this slab with Cl, CO and an adatom, a finer k-mesh than the energies' moved an energy of adsorption by up to 0.02 eV (1.4%), a wider cell (where the site was the same) by 0.007 eV (0.4%), and more held layers by 0.03 eV (1.9%), where the percentages are of those energies' mean size.", "method": "Plane-wave PAW DFT in our DFT code. rev-vdW-DF2 made the structures and vibrations, from starts that learned potentials proposed, and r²SCAN+rVV10, optB88-vdW and RPBE are single points on those structures. optB88-vdW is close kin to rev-vdW-DF2, so their agreement shows little, and RPBE has no dispersion, so it binds large fragments too weakly. A star marks what is adsorbed. Each fragment is alone in its cell on a clean face, where a film that grows is crowded and rough. Energies are electronic, with no zero-point energy unless they say so. The slab is Al48Ni36, with its lowest 48 atoms held, in a cell of 1.00 nm² by 27.5 Å, with a dipole correction. Its k-mesh is 2×2 shifted for structures and 3×3 shifted for energies, which are extrapolated from a Gaussian smearing of 0.2 eV. Each energy had a search for lower electronic states. rev-vdW-DF2's also tested for a magnet, and the other methods have spin only where it found one. Wavenumbers are with the slab held still, so by the reduced mass the stretch of a bond to one of its atoms is too low, by up to about half where that atom is much the lighter. Reactants and products are each at their lowest found, and apart, from runs that aren't among those timed here. Atoms count as bonded within 1.22 times the sum of their covalent radii plus 0.1 Å, and hollows of different stacking aren't told apart.", "search": "The learned potential PET-MAD began 18 scans and 40 guesses with the bonds half made, and refined the lowest, which it also tried at 24 other places. Another learned potential climbed from 32 copies of the lowest tops. DFT tried 3 of the lowest paths, and a lower one may exist. Moves between sites and conformers are taken to be faster than the step. One calculator jumped between all these structures, which is the likely cause of any warning on its trajectory's energy.", "known_errors": ["Against 15 barriers of small molecules on Ru, Rh, Ir and NiAl, derived from measurements (three are those of functionals that match molecular beams, one of them RPBE), the mean absolute error was 0.41 eV (46% of the mean size) in rev-vdW-DF2, 0.50 (55%) in r²SCAN+rVV10, 0.35 (39%) in optB88-vdW and 0.16 (18%) in RPBE. On average rev-vdW-DF2 put the 7 from the gas 0.56 eV (77%) too low, the 5 splittings on the surface 0.29 eV (31%) too low and the 3 recombinations 0.28 eV (22%) too high. In rev-vdW-DF2, 29 differences between them of over 0.2 eV (0.87 on average) were 58% off, and 86% had the right sign. So rev-vdW-DF2 missed our pass mark (0.2 eV and 25%, with differences under 50% off and 85% right in sign). RPBE met it. Trends between faces are barely tested. No measured case had a halogen, a precursor or a large ligand, or was on Mo or a silicide.", "A random 162 steps were searched again on PET-MAD alone, about three times as hard and from another seed. In rev-vdW-DF2 its top was over 0.1 eV lower (about 14% of a typical barrier) in 24, and that much higher in 11. Only 10 of the lower ones were converged saddles that lead to the products, and those were at most 0.5 eV lower.", "As a test of the program alone, VASP made r²SCAN+rVV10 single points on the same structures for 1099 steps of smaller fragments without spin. Its barriers differed from our DFT code's by a mean 0.004 eV (0.6% of their mean size), and by at most 0.03."], "outcome": "The top is a saddle that was converged on DFT's forces, with a negative curvature along its mode. DFT relaxations from its two sides gave the structures before and after it. Those could stop at 0.05 eV/Å, so either may be a shelf and no true minimum.", "top_above_the_reactants_eV": {"rev-vdW-DF2": 0.23, "r²SCAN+rVV10": 0.31, "optB88-vdW": 0.23, "RPBE": 0.31, "range": "0.08 eV, 30% of their mean size (0.08 eV without RPBE)"}, "reaction_energy_eV": {"rev-vdW-DF2": -1.62, "r²SCAN+rVV10": -1.68, "optB88-vdW": -1.71, "RPBE": -1.52, "range": "0.19 eV, 12% of their mean size (0.09 eV without RPBE)", "signs": "agree"}, "rates": {"about": "By transition-state theory, at kT/h over the highest in free energy of the top and the two sides, with no tunnelling, diffusion or count of equivalent paths. Where two fragments meet, a constant is per site, and is to be multiplied by both coverages. The adsorbate's atoms vibrate harmonically on a rigid slab, with imaginary modes and those under 50 cm⁻¹ raised to that, which understates the entropy of what is loosely bound.", "°C": [200, 300, 400], "forward": {"rev-vdW-DF2_zero_point_change_to_the_top_eV": -0.17, "rev-vdW-DF2_prefactor_over_the_top_at_300_°C_per_s": "2.6e+12", "log10_rate_constant_per_s": {"rev-vdW-DF2": [11.7, 11.9, 12.0], "r²SCAN+rVV10": [10.9, 11.2, 11.4], "optB88-vdW": [11.8, 11.9, 12.0], "RPBE": [10.9, 11.2, 11.4], "range": [0.9, 0.7, 0.6], "range_without_RPBE": [0.9, 0.7, 0.6]}}, "backward": {"rev-vdW-DF2_zero_point_change_to_the_top_eV": -0.05, "rev-vdW-DF2_prefactor_over_the_top_at_300_°C_per_s": "4.3e+12", "log10_rate_constant_per_s": {"rev-vdW-DF2": [-6.6, -3.2, -0.8], "r²SCAN+rVV10": [-8.1, -4.5, -1.9], "optB88-vdW": [-7.5, -3.9, -1.4], "RPBE": [-6.4, -3.0, -0.7], "range": [1.7, 1.5, 1.2], "range_without_RPBE": [1.5, 1.3, 1.1]}}}, "in_rev-vdW-DF2": {"apart": {"CH3C(CH)OH*": "C to 1 Al; O to 1 Al", "CH3C(CH)O*": "C to 2 Al; O to 1 Al", "H*": "H to 1 Al"}, "along_the_path": {"before": {"eV_against_the_top_on_the_structures_mesh": -0.24, "parting_O8–H9_Å": 0.98, "bonded": "C to 1 Al; O to 1 Al"}, "top": {"eV_against_the_top_on_the_structures_mesh": 0.0, "parting_O8–H9_Å": 1.23, "bonded": "C to 1 Al; O to 1 Al; H to 1 Al"}, "after": {"eV_against_the_top_on_the_structures_mesh": -1.72, "parting_O8–H9_Å": 2.73, "bonded": "C to 2 Al; O to 1 Al; H to 1 Al"}}, "at_the_top": {"bonds_to_the_slab_Å": {"C1–Al(s)": [1.97], "O8–Al(s)": [1.89], "H9–Al(s)": [1.98]}, "own_bonds_Å": {"C1–H2": 1.1, "C1–C3": 1.35, "C3–C4": 1.49, "C4–H5": 1.1, "C4–H6": 1.1, "C4–H7": 1.1, "C3–O8": 1.41, "O8–H9": 1.23}, "bader_charge_e": -1.41, "bader_charges_e": {"C1": -0.68, "H2": 0.01, "C3": 0.37, "C4": 0.04, "H5": 0.02, "H6": 0.01, "H7": 0.02, "O8": -1.23, "H9": 0.03}, "work_function_eV": {"clean": 4.22, "with_it": 3.93}, "largest_move_of_a_slab_atom_Å": 0.12, "wavenumbers_cm-1": "1280i 56 120 152 199 224 250 324 498 543 634 742 813 844 995 1016 1053 1141 1216 1357 1418 1424 1568 2929 2978 3016 3044", "structure_Å": "C1 0.00 0.00 2.04; H2 -0.37 -0.75 2.75; C3 0.54 1.09 2.62; C4 0.61 1.43 4.07; H5 0.02 2.34 4.28; H6 0.22 0.61 4.69; H7 1.65 1.65 4.37; O8 1.03 2.15 1.84; H9 0.11 2.93 1.61; Al(s) -0.08 -0.33 0.09; Al(s) 1.53 2.04 0.02; Al(s) -0.93 3.67 0.10"}}, "run_times": ["a search for a fragment's poses with the learned potential PET-MAD (93 atoms): 460 s on 16 vCPUs (Intel Xeon).", "a search for a step's saddles with the learned potential PET-MAD (93 atoms): 1,602 s on 16 vCPUs (AMD EPYC).", "rev-vdW-DF2 search for a saddle and its ends in our DFT code, with the learned potential PET-MAD choosing the steps (93 atoms): 2,136 s on 16 vCPUs (AMD EPYC).", "rev-vdW-DF2 relaxation of a slab in our DFT code (84 atoms): 53 s on 16 vCPUs (Intel Xeon).", "rev-vdW-DF2 single point on a slab in our DFT code, with a search for lower electronic states, 3 runs (84 to 93 atoms): 37 to 286 s each on 16 vCPUs (AMD EPYC, Intel Xeon).", "r²SCAN+rVV10 single point on a slab in our DFT code, with a search for lower electronic states, 2 runs (84 to 93 atoms): 130 to 195 s each on 16 vCPUs (AMD EPYC).", "optB88-vdW single point on a slab in our DFT code, with a search for lower electronic states, 2 runs (84 to 93 atoms): 73 to 179 s each on 16 vCPUs (Intel Xeon).", "RPBE single point on a slab in our DFT code, with a search for lower electronic states, 2 runs (84 to 93 atoms): 44 to 69 s each on 16 vCPUs (Intel Xeon).", "searches for saddles and their ends with a learned potential, and not DFT (93 atoms): 23 s on one shared H100.", "rev-vdW-DF2 force constants of an adsorbate by finite differences in our DFT code, 2 runs (93 atoms): 547 to 615 s each on 16 vCPUs (AMD EPYC)."]}